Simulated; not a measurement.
{"formula": "Eu8In3", "space_group": "P-1", "property": "relaxed structure and formation energy", "method": {"name": "r²SCAN", "program": "dft", "known_error": "On alloys and other crystals with few anions or none in our tests, it missed measured formation enthalpies by 0.05 eV per atom and volumes by 1.5% on average. Its competing phases and elements may have used any of our builds. Put on one zero, their energies agreed within 0.13 meV per atom in nine of ten, but about one magnetic run in fifty ended in another state."}, "notes": ["A learned potential took the relaxation's first steps, and DFT finished it. No distortion of lower symmetry was looked for, except any that an order of spins or orbitals brings, so the crystal may be unstable against one.", "The hull is built from a list of measured and predicted phases of these elements, in the same method. Most of those were relaxed by a learned potential and then loosely by DFT, which in a few left the potential's cell as it was.", "The states at the Fermi level are averaged over about 0.1 eV.", "A label such as Eu1 counts that element's sites, in the structure's order.", "Our list of phases has no other structure of this formula, so none was compared.", "r²SCAN puts Eu's filled 4f levels too high, which narrows the gap of a compound of divalent Eu or closes it, and its volume can be 5% too small.", "r²SCAN can choose the wrong magnetic order in a metal."], "caution": "Some of these results are doubtful; see the notes after them.", "values": {"formation_energy_eV_per_atom": -0.397, "energy_above_hull_meV_per_atom": 0, "cohesive_energy_eV_per_atom": 2.64, "band_gap_eV": 0.0, "states_at_fermi_level_per_eV_per_atom": 0.68, "unenhanced_sommerfeld_coefficient_mJ_per_K2_per_mol_of_atoms": 1.61, "density_g_per_cm3": 6.71, "volume_Å3_per_atom": 35.12, "magnetic_order": "ferromagnetic", "kind_of_order_is_decided_in_this_method": false, "net_moment_μB_per_formula_unit": 57.03, "dimensions_of_bonding": 3, "is_polar": false, "nearest_neighbours_Å": {"Eu–In": 3.28}, "neighbours": {"Eu1": "4 In at 3.38 to 3.59 Å and 7 Eu at 3.49 to 3.92 Å", "Eu2": "3 In (1 at 3.38, 1 at 3.45 and 1 at 3.46 Å) and 9 Eu at 3.49 to 4.25 Å", "Eu3 and Eu7": "4 In at 3.28 to 3.79 Å and 9 Eu at 3.59 to 4.25 Å", "Eu4": "4 In (2 at 3.32, 1 at 3.63 and 1 at 3.66 Å) and 9 Eu at 3.65 to 4.30 Å", "Eu5": "3 In (1 at 3.35, 1 at 3.44 and 1 at 3.49 Å) and 10 Eu at 3.47 to 4.32 Å", "Eu6": "4 In at 3.30 to 3.64 Å and 7 Eu at 3.47 to 3.97 Å", "Eu8": "4 In (3 at 3.44 to 3.68 and 1 at 4.25 Å) and 11 Eu at 3.71 to 4.43 Å", "In1": "12 Eu (10 at 3.46 to 3.64 and 2 at 4.25 Å) [distorted icosahedron]", "In2": "8 Eu (4 at 3.30, 2 at 3.32 and 2 at 3.34 Å) [cube]", "In3 and In4": "10 Eu at 3.28 to 3.79 Å"}, "lowest_mixture_of_other_formulas": [{"formula": "Eu3In", "space_group": "P6_3/m", "share_of_atoms": 0.727, "formation_energy_eV_per_atom": -0.364, "structure_is_by_analogy": true}, {"formula": "Eu2In", "space_group": "Pnma", "share_of_atoms": 0.273, "formation_energy_eV_per_atom": -0.455, "structure_is_from": "the Materials Project"}], "energy_above_that_mixture_meV_per_atom": -8}, "structure": {"cell": {"a": 9.758, "b": 9.796, "c": 9.919, "alpha": 98.97, "beta": 100.77, "gamma": 119.85}, "sites": [["Eu", "2i", 0.0417, 0.708, 0.1517], ["Eu", "2i", 0.0277, 0.6994, 0.7964], ["Eu", "2i", 0.1681, 0.1211, 0.3885], ["Eu", "2i", 0.1998, 0.4978, 0.6136], ["Eu", "2i", 0.2677, 0.1579, 0.7976], ["Eu", "2i", 0.3839, 0.3953, 0.1458], ["Eu", "2i", 0.4242, 0.7688, 0.3932], ["Eu", "2i", 0.4673, 0.0618, 0.1717], ["In", "1a", 0, 0, 0], ["In", "1h", 0.5, 0.5, 0.5], ["In", "2i", 0.1783, 0.8403, 0.5327], ["In", "2i", 0.3243, 0.6576, 1.0012]], "relaxed_in": "r²SCAN", "before_relaxation": {"source": "a calculated one from the Materials Project", "space_group": "P-1", "cell": {"a": 9.927, "b": 9.98, "c": 10.075, "alpha": 99.13, "beta": 101.19, "gamma": 119.48}, "sites": [["Eu", "2i", 0.0349, 0.7011, 0.1478], ["Eu", "2i", 0.0368, 0.7059, 0.7935], ["Eu", "2i", 0.1675, 0.1207, 0.3868], ["Eu", "2i", 0.2026, 0.4999, 0.6135], ["Eu", "2i", 0.2699, 0.155, 0.7957], ["Eu", "2i", 0.3788, 0.3993, 0.1453], ["Eu", "2i", 0.4227, 0.771, 0.3927], ["Eu", "2i", 0.4591, 0.0606, 0.1701], ["In", "1a", 0, 0, 0], ["In", "1h", 0.5, 0.5, 0.5], ["In", "2i", 0.1743, 0.8377, 0.5256], ["In", "2i", 0.3281, 0.6631, 0.9995]]}}, "notes_on_the_results": {"notes": ["Another state ties with parallel spins, which are shown by convention.", "The formation energy is relative to distorted bcc Eu (antiferromagnetic in r²SCAN) and tetragonal In.", "The relaxed crystal is itself among the listed phases, one from the Materials Project, and the Materials Project or the COD lists a sample in its space group.", "The magnetic order is undecided, since the lowest states are too close to rank with confidence."]}, "run_times": {"relaxation_and_ground_state": ["The learned potential PET-OMat, first guess at the structure, which DFT may not use (22 atoms): 12 s on 4 vCPUs (AMD EPYC).", "r²SCAN single point, 48 runs (spin-polarised): from 28 s (22 atoms, 18 k-points) to 3.2 min (44 atoms, 32 k-points, light settings) on 16 vCPUs (AMD EPYC), summing to 72 min.", "r²SCAN relaxation, 6 runs (spin-polarised): from 2.2 min (22 atoms, 4×4×4 k-mesh, 4 steps) to 6.5 min (44 atoms, 32 k-points, 7 steps) on 16 vCPUs (AMD EPYC), summing to 22 min.", "r²SCAN single point with band energies, 4 runs (22 atoms, 150 k-points, spin-polarised): from 2.6 min (bands at 15 k-points) to 4.1 min (bands at 114 k-points) on 16 vCPUs (AMD EPYC), summing to 14 min.", "Together these used 29 vCPU-hours."]}}